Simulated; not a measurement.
{"material": "amorphous Al₅₁Si₄₉ oxide", "family": "silicate glasses and oxynitrides", "design": {"base": "Al", "second": "Si", "second_percent": 49, "third": null, "third_percent": 0, "fourth": null, "fourth_percent": 0, "nitrogen": 0}, "nominal_atomic_percent": {"Al": 18.58, "O": 63.57, "Si": 17.85}, "method": "One cell of this glass, which learned potentials quenched from the melt and DFT then relaxed. One cell's values scatter about the glass's. Springs kept the hot anions from pairing. So fast a quench leaves more disorder than a real glass has, and the composition may really crystallise or unmix. VASP then calculated the cells in r²SCAN+rVV10 at one k-point, without spin. A cell counts as relaxed if no force is over 0.15 eV/Å. A learned potential proposes how the ions follow a strain or a field, and directions in which it slides are pinned. That can leave one cell's modulus a fifth too high. The moduli are Voigt's averages, an upper bound. Neighbours are counted within 1.32 times the cation's usual distance to its three nearest anions, and their means are over the cations. The mean bond length averages each kind of bond's median. The formation energy is from the elements' crystals and molecules, whose runs had their own cutoff and k-meshes, with no correction. The electrons' responses are plain r²SCAN's. The spectrum is of independent electrons on a finer mesh, with the empty bands raised by HSE06's shift. Tauc's line is fitted where α is 30,000 to 200,000 per cm, and no gap is given where it ends well below the cells' lowest transitions. The index is at 633 nm, from ε∞ in a finite field, with that spectrum's dispersion.", "check_against_measurements": {"summary": "Against measurements on dense films and bulk glasses of oxides and oxynitrides, this method's mean error, and its root-mean-square error in a change, were: density 1% low and 5% (45 cases); Young's modulus 18% low and 21% (29 cases); index 1% high and 3% (34 cases); dielectric constant κ 3% low and 37% (76 cases); Tauc gap 13% low and 23% (31 cases, and 1 with no value). Over amorphous materials of all sorts, they were 1% high and 2% for 50 bond lengths, and 1% high and 13% for 53 coordination numbers. No formation energy or thermal conductivity was compared.", "properties": {"density": {"bar": "met", "least_change_taken_as_resolved": "12%"}, "Young's modulus": {"bar": "missed, with an error in a change of 21% (23% among films), against a bar of 11% and 64% for predicting no change", "least_change_taken_as_resolved": "26%"}, "refractive index": {"bar": "missed, with an error in a change of 4.1% among films, against a bar of 3.5% and 19% for predicting no change", "least_change_taken_as_resolved": "7%"}, "dielectric constant κ": {"bar": "missed, with an error in a change of 37% (45% among films), against a bar of 15% and 90% for predicting no change", "least_change_taken_as_resolved": "57%"}, "Tauc gap": {"bar": "missed, with an error in a change of 23%, against a bar of 9% and 39% for predicting no change", "least_change_taken_as_resolved": "26%"}, "mean bond length": {"bar": "missed, with an error in a change of 2.7% among films, against a bar of 2% and 22% for predicting no change", "least_change_taken_as_resolved": "4%"}, "mean coordination number": {"bar": "missed, with an error in a change of 13% (15% among films), against a bar of 10% and 69% for predicting no change", "least_change_taken_as_resolved": "17%"}}}, "atoms_in_the_cell": {"Al": 18, "O": 63, "Si": 18}, "density_g_per_cm3": 2.639, "youngs_modulus_gpa": 80.181, "mean_coordination": 4.222, "mean_bond_length_angstrom": 1.716, "formation_energy_ev_per_atom": -3.047, "static_dielectric_constant": 6.258, "refractive_index": 1.563, "tauc_gap_ev": 6.258, "bulk_modulus_gpa": 58.824, "shear_modulus_gpa": 31.498, "electronic_dielectric_constant": 2.414, "hse06_gap_between_levels_at_gamma_ev": 5.564, "failures": [], "structure_from_the_learned_potential": {"cubic_cell_side_angstrom": 10.941, "positions_angstrom": {"Al": [[3.61, 10.602, 9.748], [4.493, 10.923, 6.508], [5.791, 1.707, 9.252], [7.188, 7.29, 7.914], [7.0, 2.323, 1.797], [8.214, 10.8, 3.341], [2.406, 3.673, 6.576], [9.405, 3.95, 2.636], [6.389, 10.645, 0.197], [9.692, 10.934, 0.376], [5.145, 5.908, 10.481], [4.103, 4.114, 2.337], [5.157, 1.281, 3.354], [2.657, 8.64, 7.952], [8.851, 6.059, 6.283], [7.399, 9.108, 5.414], [2.479, 1.986, 9.273], [1.396, 1.228, 6.159]], "O": [[9.321, 0.038, 2.085], [8.437, 10.648, 5.242], [8.162, 10.489, 10.547], [6.802, 0.813, 2.866], [8.883, 2.15, 5.975], [3.854, 5.602, 9.339], [6.6, 3.324, 5.758], [3.686, 10.197, 7.973], [10.818, 0.451, 6.384], [4.086, 3.541, 6.271], [4.535, 10.031, 0.269], [10.647, 4.122, 0.222], [1.919, 9.432, 3.534], [9.962, 1.613, 10.699], [4.688, 8.331, 2.745], [7.553, 9.124, 3.659], [4.158, 4.648, 0.62], [3.367, 8.245, 6.374], [8.878, 8.076, 1.705], [6.768, 5.582, 10.016], [2.359, 9.148, 9.724], [1.895, 0.509, 10.013], [5.45, 7.198, 4.961], [5.062, 1.296, 5.099], [5.331, 1.391, 7.391], [10.884, 3.203, 3.094], [2.77, 8.222, 1.263], [10.3, 6.71, 0.162], [8.738, 4.731, 5.235], [7.843, 5.595, 7.785], [1.746, 5.745, 0.073], [2.239, 3.489, 9.961], [2.652, 3.336, 2.892], [1.487, 2.817, 5.259], [10.453, 6.456, 6.534], [1.797, 5.18, 6.958], [4.45, 5.58, 3.167], [6.276, 10.832, 9.219], [0.092, 5.482, 8.897], [8.536, 0.144, 7.796], [2.05, 2.126, 7.561], [4.108, 1.405, 9.662], [10.555, 9.988, 10.032], [7.917, 7.632, 6.221], [6.412, 1.517, 0.254], [9.574, 5.654, 2.524], [8.443, 3.262, 1.171], [6.73, 6.855, 2.663], [8.733, 3.723, 9.48], [1.308, 7.625, 7.964], [5.05, 7.442, 0.243], [5.502, 7.384, 7.625], [3.847, 0.231, 3.018], [5.376, 2.852, 2.508], [1.372, 1.05, 3.554], [6.339, 3.305, 8.74], [1.039, 9.991, 1.1], [8.092, 3.031, 3.521], [0.407, 7.666, 2.388], [7.807, 8.664, 8.704], [5.705, 9.534, 6.027], [6.62, 9.303, 1.31], [2.753, 0.143, 5.538]], "Si": [[5.292, 2.529, 6.2], [9.457, 3.098, 10.784], [4.358, 8.558, 1.133], [7.394, 4.491, 9.006], [0.23, 5.511, 10.488], [5.242, 6.927, 3.369], [4.914, 7.982, 6.263], [2.934, 4.835, 10.407], [8.081, 3.295, 5.132], [9.23, 0.636, 6.407], [1.356, 2.702, 3.579], [0.713, 6.206, 7.552], [1.52, 8.781, 2.098], [7.395, 8.267, 2.234], [10.036, 6.955, 1.738], [7.818, 10.221, 8.978], [1.14, 10.037, 10.398], [2.521, 10.885, 3.857]]}}, "structure_relaxed_by_dft": {"cubic_cell_side_angstrom": 10.794, "positions_angstrom": {"Al": [[3.557, 10.434, 9.611], [4.418, 10.658, 6.424], [5.729, 1.616, 9.003], [7.225, 7.001, 7.932], [6.79, 2.357, 1.488], [8.104, 0.256, 3.424], [2.413, 3.69, 6.478], [9.247, 4.111, 2.921], [6.274, 10.613, 0.39], [9.533, 0.004, 0.543], [5.071, 5.967, 10.035], [4.006, 4.104, 2.154], [5.066, 1.264, 3.106], [2.444, 8.511, 7.827], [8.657, 5.848, 5.851], [7.354, 9.038, 5.443], [2.433, 1.975, 9.149], [1.438, 1.242, 6.055]], "O": [[9.284, 0.045, 2.237], [8.335, 10.571, 5.447], [7.982, 10.294, 10.618], [6.576, 0.696, 2.284], [8.928, 2.203, 6.355], [3.737, 5.564, 9.001], [6.603, 3.261, 5.764], [3.531, 10.028, 7.85], [0.0, 0.382, 6.418], [4.056, 3.477, 6.031], [4.483, 9.983, 0.293], [10.486, 4.206, 0.238], [1.915, 9.26, 3.579], [9.74, 1.657, 10.781], [4.66, 8.187, 2.876], [7.391, 9.287, 3.69], [4.095, 4.667, 0.453], [3.314, 7.962, 6.413], [8.76, 8.156, 1.766], [6.72, 5.702, 9.466], [2.246, 8.951, 9.602], [1.84, 0.5, 9.869], [5.326, 6.856, 5.065], [5.174, 1.271, 4.832], [5.247, 1.292, 7.178], [10.689, 3.22, 3.069], [2.898, 8.138, 1.297], [10.031, 6.747, 0.097], [8.579, 4.403, 4.678], [7.859, 5.291, 7.403], [1.67, 5.843, 10.658], [2.132, 3.478, 9.828], [2.585, 3.281, 2.734], [1.471, 2.856, 5.177], [10.304, 6.064, 6.094], [1.816, 5.185, 6.932], [4.445, 5.464, 3.07], [6.202, 10.592, 9.071], [10.673, 5.504, 8.658], [8.596, 0.149, 8.011], [2.073, 2.153, 7.44], [4.051, 1.381, 9.469], [10.349, 9.856, 10.034], [7.837, 7.453, 6.071], [6.36, 1.645, 10.757], [9.419, 5.748, 2.533], [8.278, 3.364, 1.45], [6.771, 6.825, 2.888], [8.482, 3.676, 9.548], [0.973, 7.664, 7.629], [5.015, 7.331, 0.196], [5.532, 7.229, 7.677], [3.719, 0.26, 2.837], [5.307, 2.872, 2.337], [1.298, 1.042, 3.584], [6.2, 3.249, 8.477], [1.127, 9.9, 1.158], [8.066, 2.032, 3.854], [0.487, 7.543, 2.289], [7.856, 8.448, 8.627], [5.607, 9.304, 5.997], [6.322, 9.041, 1.337], [2.819, 0.176, 5.439]], "Si": [[5.246, 2.445, 5.997], [9.292, 3.157, 0.053], [4.522, 8.482, 1.2], [7.313, 4.364, 8.697], [0.125, 5.57, 10.243], [5.212, 6.78, 3.456], [4.869, 7.739, 6.323], [2.843, 4.855, 10.139], [8.054, 2.914, 5.194], [9.22, 0.6, 6.597], [1.315, 2.699, 3.514], [0.576, 6.144, 7.29], [1.624, 8.651, 2.095], [7.299, 8.279, 2.38], [9.885, 7.004, 1.69], [7.748, 9.983, 9.019], [1.1, 9.899, 10.315], [2.481, 10.74, 3.788]]}}, "run_times": ["melt and quench on the learned potential PET-MAD-S 1.6, 2 runs (99 atoms): 3,460 to 3,721 s each on 4 vCPUs (Intel Xeon).", "r²SCAN+rVV10 relaxation in VASP, 6 runs (96 to 99 atoms): 230 to 810 s each on 16 vCPUs (AMD EPYC, Intel Xeon).", "r²SCAN response to a field in VASP, 4 runs (96 to 99 atoms): 563 to 1,043 s each on 16 vCPUs (AMD EPYC, Intel Xeon).", "r²SCAN+rVV10 force constants in VASP, 4 runs (96 to 99 atoms): 433 to 552 s each on 16 vCPUs (AMD EPYC, Intel Xeon).", "r²SCAN+rVV10 elastic constants in VASP, 6 runs (96 to 99 atoms): 531 to 950 s each on 16 vCPUs (AMD EPYC, Intel Xeon).", "HSE06 levels in VASP, 4 runs (96 to 99 atoms): 93 to 117 s each on 16 vCPUs (AMD EPYC, Intel Xeon).", "r²SCAN optical spectrum in VASP, 4 runs (96 to 99 atoms): 354 to 503 s each on 16 vCPUs (AMD EPYC, Intel Xeon).", "melt and quench on the learned potential PET-MAD-S 1.6 (with VASP's single points, to correct its pressure), 4 runs (96 atoms): 4,427 to 5,344 s each on 4 vCPUs (AMD EPYC, Intel Xeon)."]}